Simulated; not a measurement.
{"step": "Co(CH2CHCH2)* + H* → Co* + CH3CHCH2*", "face": "CoSi₂(111)", "about": "Part of a network of reactions for the thermal atomic layer deposition of CoSi2 on itself. The slab was cut from the crystal at rev-vdW-DF2's lattice (a = 5.349 Å), and is 10.7 Å thick, with its lowest 50% of atoms held and Si outermost. In rev-vdW-DF2 it had the lowest surface energy of 18 endings of 9 low-index faces that aren't polar, each in its smallest cell, at chemical potentials midway between those of the film's equilibria with its two neighbouring solids. In rev-vdW-DF2's tests of this slab with Cl, CO and an adatom, a finer k-mesh than the energies' moved an energy of adsorption by up to 0.02 eV (1.6%), a wider cell (where the site was the same) by 0.01 eV (1.2%), and more held layers by 0.09 eV (7.5%), where the percentages are of those energies' mean size.", "method": "Plane-wave PAW DFT in our DFT code. rev-vdW-DF2 made the structures and vibrations, from starts that learned potentials proposed, and r²SCAN+rVV10, optB88-vdW and RPBE are single points on those structures. optB88-vdW is close kin to rev-vdW-DF2, so their agreement shows little, and RPBE has no dispersion, so it binds large fragments too weakly. A star marks what is adsorbed. Each fragment is alone in its cell on a clean face, where a film that grows is crowded and rough. Energies are electronic, with no zero-point energy unless they say so. The slab is Co36Si72, with its lowest 54 atoms held, in a cell of 1.12 nm² by 27.5 Å, with a dipole correction. Its k-mesh is 2×2 shifted for structures and 3×3 shifted for energies, which are extrapolated from a Gaussian smearing of 0.2 eV. Each energy had a search for lower electronic states. rev-vdW-DF2's also tested for a magnet, and the other methods have spin only where it found one. Wavenumbers are with the slab held still, so by the reduced mass the stretch of a bond to one of its atoms is too low, by up to about half where that atom is much the lighter. Reactants and products are each at their lowest found, and apart, from runs that aren't among those timed here. Atoms count as bonded within 1.22 times the sum of their covalent radii plus 0.1 Å, and hollows of different stacking aren't told apart.", "search": "The learned potential PET-MAD began 64 scans, and refined the lowest, which it also tried at 24 other places. Another learned potential climbed from 32 copies of the lowest tops. DFT tried 2 of the lowest paths, and a lower one may exist. Moves between sites and conformers are taken to be faster than the step. One calculator jumped between all these structures, which is the likely cause of any warning on its trajectory's energy.", "known_errors": ["Against 15 barriers of small molecules on Ru, Rh, Ir and NiAl, derived from measurements (three are those of functionals that match molecular beams, one of them RPBE), the mean absolute error was 0.41 eV (46% of the mean size) in rev-vdW-DF2, 0.50 (55%) in r²SCAN+rVV10, 0.35 (39%) in optB88-vdW and 0.16 (18%) in RPBE. On average rev-vdW-DF2 put the 7 from the gas 0.56 eV (77%) too low, the 5 splittings on the surface 0.29 eV (31%) too low and the 3 recombinations 0.28 eV (22%) too high. In rev-vdW-DF2, 29 differences between them of over 0.2 eV (0.87 on average) were 58% off, and 86% had the right sign. So rev-vdW-DF2 missed our pass mark (0.2 eV and 25%, with differences under 50% off and 85% right in sign). RPBE met it. Trends between faces are barely tested. No measured case had a halogen, a precursor or a large ligand, or was on Mo or a silicide.", "In all 26 whole reactions that were checked against tabulated enthalpies (of metal halides, carbonyls and RuO₄), all four methods put the way from the gaseous precursor to the film too far uphill, by a mean 1.6 to 1.9 eV a molecule (47% to 57% of the mean size). Their spread doesn't show this error, and how it's shared among the steps is unknown.", "A random 162 steps were searched again on PET-MAD alone, about three times as hard and from another seed. In rev-vdW-DF2 its top was over 0.1 eV lower (about 14% of a typical barrier) in 24, and that much higher in 11. Only 10 of the lower ones were converged saddles that lead to the products, and those were at most 0.5 eV lower.", "As a test of the program alone, VASP made r²SCAN+rVV10 single points on the same structures for 1099 steps of smaller fragments without spin. Its barriers differed from our DFT code's by a mean 0.004 eV (0.6% of their mean size), and by at most 0.03."], "outcome": "The top is a saddle that was converged on DFT's forces, with a negative curvature along its mode. DFT relaxations from its two sides gave the structures before and after it. Those could stop at 0.05 eV/Å, so either may be a shelf and no true minimum. It's the highest point of a path of several stages, not all of which DFT followed.", "top_above_the_reactants_eV": {"r²SCAN+rVV10": 1.35, "optB88-vdW": 1.22, "RPBE": 1.31}, "reaction_energy_eV": {"rev-vdW-DF2": 0.64, "r²SCAN+rVV10": 0.41, "optB88-vdW": 0.65, "RPBE": 0.68, "range": "0.27 eV, 45% of their mean size (0.24 eV without RPBE)", "signs": "agree"}, "rates": {"about": "By transition-state theory, at kT/h over the highest in free energy of the top and the two sides, with no tunnelling, diffusion or count of equivalent paths. Where two fragments meet, a constant is per site, and is to be multiplied by both coverages. The adsorbate's atoms vibrate harmonically on a rigid slab, with imaginary modes and those under 50 cm⁻¹ raised to that, which understates the entropy of what is loosely bound.", "°C": [200, 300, 400], "forward": {"rev-vdW-DF2_zero_point_change_to_the_top_eV": 0.08, "rev-vdW-DF2_prefactor_over_the_top_at_300_°C_per_s": "1.5e+12", "log10_rate_constant_per_s": {"rev-vdW-DF2": [-2.0, 0.4, 2.2], "r²SCAN+rVV10": [-3.0, -0.4, 1.5], "optB88-vdW": [-1.6, 0.8, 2.5], "RPBE": [-2.6, 0.0, 1.8], "range": [1.4, 1.2, 1.0], "range_without_RPBE": [1.4, 1.2, 1.0]}}, "backward": {"rev-vdW-DF2_zero_point_change_to_the_top_eV": -0.01, "rev-vdW-DF2_prefactor_over_the_top_at_300_°C_per_s": "3.3e+12", "log10_rate_constant_per_s": {"rev-vdW-DF2": [6.0, 7.1, 7.9], "r²SCAN+rVV10": [2.5, 4.3, 5.5], "optB88-vdW": [6.5, 7.6, 8.3], "RPBE": [5.8, 7.0, 7.8], "range": [4.0, 3.3, 2.8], "range_without_RPBE": [4.0, 3.3, 2.8]}}}, "in_rev-vdW-DF2": {"apart": {"Co(CH2CHCH2)*": "Co to 3 Co and 4 Si", "H*": "H to 1 Co and 1 Si", "Co*": "Co to 3 Co and 4 Si", "CH3CHCH2*": "C to 1 Co and 1 Si (×2)"}, "along_the_path": {"before": {"eV_against_the_top_on_the_structures_mesh": -0.61, "parting_Co1–C2_Å": 2.01, "forming_C7–H10_Å": 1.1, "bonded": "Co to 3 Co and 4 Si; C to 1 Si (×2)"}, "top": {"eV_against_the_top_on_the_structures_mesh": 0.0, "parting_Co1–C2_Å": 2.9, "forming_C7–H10_Å": 1.1, "bonded": "Co to 3 Co and 4 Si; C to 1 Si; C to 1 Co and 1 Si"}, "after": {"eV_against_the_top_on_the_structures_mesh": -0.51, "parting_Co1–C2_Å": 3.83, "forming_C7–H10_Å": 1.1, "bonded": "Co to 3 Co and 4 Si; C to 1 Co and 1 Si (×2)"}}, "at_the_top": {"bonds_to_the_slab_Å": {"Co1–Si(s)": [2.19, 2.27, 2.28, 2.29], "Co1–Co(s)": [2.46, 2.54, 2.55], "C2–Si(s)": [1.94], "C5–Co(s)": [2.22], "C5–Si(s)": [2.36]}, "own_bonds_Å": {"C2–C5": 1.53, "C5–C7": 1.53}, "bader_charge_e": -0.95, "bader_charges_e": {"Co1": -0.27, "C2": -0.58, "C5": -0.18, "C7": 0.03}, "work_function_eV": {"clean": 5.15, "with_it": 4.62}, "largest_move_of_a_slab_atom_Å": 0.25, "wavenumbers_cm-1": "76i 86 131 195 205 213 223 275 313 365 528 699 822 934 963 983 1024 1049 1167 1292 1348 1383 1423 1426 2897 2920 2956 2964 2992 3024", "structure_Å": "Co1 0.00 0.00 0.62; C2 -2.30 1.10 2.01; H3 -2.87 0.21 2.27; H4 -1.49 1.29 2.74; C5 -3.18 2.31 1.69; H6 -2.55 3.21 1.77; C7 -4.38 2.42 2.63; H8 -5.05 3.25 2.36; H9 -4.02 2.59 3.66; H10 -4.97 1.49 2.64; Si(s) -0.02 0.01 -1.58; Co(s) -1.90 -1.09 -0.70; Co(s) -0.05 2.19 -0.67; Co(s) 1.84 -1.05 -0.64; Si(s) -1.93 1.08 0.11; Si(s) -0.04 -2.23 0.15; Si(s) 1.91 1.16 0.16; Co(s) -3.81 2.24 -0.43"}}, "run_times": ["a search for a fragment's poses with the learned potential PET-MAD (117 atoms): 966 s on 16 vCPUs (AMD EPYC).", "a search for a step's saddles with the learned potential PET-MAD (118 atoms): 5,833 s on 16 vCPUs (AMD EPYC).", "rev-vdW-DF2 search for a saddle and its ends in our DFT code, with the learned potential PET-MAD choosing the steps (118 atoms): 963 s on 16 vCPUs (AMD EPYC).", "rev-vdW-DF2 relaxation of a slab in our DFT code (108 atoms): 32 s on 16 vCPUs (AMD EPYC).", "rev-vdW-DF2 single point on a slab in our DFT code, with a search for lower electronic states, 3 runs (108 to 118 atoms): 19 to 949 s each on 16 vCPUs (AMD EPYC).", "r²SCAN+rVV10 single point on a slab in our DFT code, with a search for lower electronic states, 2 runs (108 to 118 atoms): 115 to 228 s each on 16 vCPUs (AMD EPYC).", "optB88-vdW single point on a slab in our DFT code, with a search for lower electronic states, 2 runs (108 to 118 atoms): 45 to 84 s each on 16 vCPUs (AMD EPYC).", "RPBE single point on a slab in our DFT code, with a search for lower electronic states, 2 runs (108 to 118 atoms): 34 to 66 s each on 16 vCPUs (AMD EPYC).", "searches for saddles and their ends with a learned potential, and not DFT (118 atoms): 19 s on one shared H100.", "rev-vdW-DF2 force constants of an adsorbate by finite differences in our DFT code, 2 runs (118 atoms): 647 to 650 s each on 16 vCPUs (AMD EPYC)."]}